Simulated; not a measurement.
{"formula": "Sc2InC", "space_group": "R-3m", "property": "orbital make-up of the electronic states", "method": {"name": "r²SCAN, with Löwdin's projections of the states", "program": "our DFT code", "known_error": "In our tests on 61 crystals, our DFT code and VASP agreed within 0.05 eV on a centre and 1 point on a share nine times in ten, but another choice of orbitals often changes a share by 10 to 60% of itself, and typically moves a centre by 0.1 eV, or by 0.3 for an early metal's d and 0.7 for a metal's p."}, "notes": ["Our DFT code projects the states on free atoms' orbitals, made orthogonal by Löwdin's method, and our own script averages over energy, so counts and shares are approximate.", "A shell's centre is the mean energy of the middle 80% of its filled states, over all its element's atoms, and its marks are the means around their 10% and 90% points. Its count includes its share of the bonds, so a formally empty shell has one too.", "Energies are from the Fermi level, and states are counted down to −17 eV. A shell may have gaps between its marks, so its centre is a mean and needn't be a level. Weight in a distant band can pull a mark far out, and the centre too.", "Densities of states are of both spins, and are converged to about 5%, except beside narrow peaks and in dips. Those at the Fermi level are averaged over about 0.1 eV, so beside a steep edge they take in its tail.", "The rest of the states lies in shells that aren't named, such as most elements' outer s, or in no orbital, as between the atoms. Most metals' empty p shells aren't projected on, so their neighbours' counts and shares take in part of that weight.", "The d shell of Sc is wide enough to take in part of the neighbours' states, so its weight in the filled states and at the Fermi level can be too high.", "These states are calculated without spin–orbit coupling, which would split In 5p."], "values": {"filled_shells": {"Sc 3d": {"electrons_per_atom": 1.7, "centre_eV": null, "lower_mark_eV": null, "upper_mark_eV": -0.3}, "In 5s": {"electrons_per_atom": 1.3, "centre_eV": -4.92, "lower_mark_eV": -7.5, "upper_mark_eV": -1.9}, "In 5p": {"electrons_per_atom": 2.3, "centre_eV": -1.94, "lower_mark_eV": null, "upper_mark_eV": -0.2}, "C 2p": {"electrons_per_atom": 3.5, "centre_eV": -2.03, "lower_mark_eV": -3.2, "upper_mark_eV": -1.1}}, "states_at_the_fermi_level_per_eV_per_atom": 0.27, "mean_states_per_eV_per_atom_in_ranges_from_the_fermi_level": {"−1.5 to 0 eV": 0.66, "−0.3 to 0 eV": 0.64, "0 to 0.3 eV": 0.23, "0 to 1.5 eV": 0.37}, "shares_at_the_fermi_level_percent": {"Sc 3d": 43, "In 5p": 42, "In 5s": 6, "C 2p": 3, "the rest": 6}, "states_at_the_fermi_level_per_eV_per_atom_of_its_element": {"Sc 3d": 0.24, "In 5s": 0.066, "In 5p": 0.46, "C 2p": 0.034}}, "structure": {"cell": {"a": 3.344, "c": 22.954}, "sites": [["Sc", "6c", 0, 0, 0.22], ["In", "3a", 0, 0, 0], ["C", "3b", 0, 0, 0.5]], "relaxed_in": "r²SCAN", "starting_structure": "a calculated one from the Alexandria database"}, "ground_state": {"method": "r²SCAN", "program": "our DFT code", "energy_above_hull_meV_per_atom": 6, "magnetic_order": "none"}, "notes_on_the_results": {"notes": ["Part of Sc 3d lies far down, among the s bands, which pull its lower mark down to −6.8 eV, and can pull its centre too, which comes out at −1.95 eV, so neither is given as a value.", "Part of In 5p lies far down, among the s bands, which pull its lower mark down to −6.0 eV, so that isn't given as a value.", "Within 1.5 eV of the Fermi level the density of states, per eV and atom and averaged over about 0.1 eV, is highest (1.37) at −1.30 eV. It stays above half of that from −2.18 to −1.18 eV, which reaches beyond those 1.5 eV. Within 1.5 eV of the Fermi level it is lowest (0.21) at +0.10 eV."]}, "run_times": {"this_property": ["Our DFT code, r²SCAN single point with density of states (4 atoms, 12×12×12 k-mesh, 23×23×23 k-mesh for the density of states): 14 s on 16 vCPUs (AMD EPYC)."]}}